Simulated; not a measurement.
{"formula": "NaLaTiO4", "space_group": "P4/nmm", "property": "lattice thermal conductivity", "of": {"temperature_K": 600}, "method": {"name": "the phonons' Boltzmann equation with three-phonon, four-phonon and isotope scattering, and wave-like tunnelling between branches, on forces from r²SCAN", "program": "The DFT code, phono3py 4.13 and FourPhonon 1.3, with our own scripts for the force constants", "known_error": "In our tests near 300 K, some in PBEsol, crystals that were too anharmonic for this method or had imaginary modes came out at 0.3 to 4 times the measured value."}, "notes": ["The crystal is taken as perfectly ordered, and any mixing of its elements on one kind of site, as in a solid solution, would usually lower the conductivity, and greatly if their masses differ widely.", "An element's sites are numbered in the order in which the structure lists them.", "Wavevectors q are in the reciprocal axes of the conventional cell.", "The remaining notes are on the crystal's structure and ground state.", "In a wide-gap oxide of Ti, V, Nb, Ta, Mo or W, the gap in r²SCAN is typically 0 to 15% below the measured edge of absorption, by our tests."], "caution": "Some of these results are doubtful; see the notes after them.", "values": {"conductivity_W_per_m_K": null}, "structure": {"origin_choice": 2, "cell": {"a": 3.756, "c": 13.123}, "sites": [["Na", "2c", 0.25, 0.25, 0.0832], ["La", "2c", 0.25, 0.25, 0.3898], ["Ti", "2c", 0.25, 0.25, 0.777], ["O", "2c", 0.25, 0.25, 0.5709], ["O", "2c", 0.25, 0.25, 0.9094], ["O", "4f", 0.75, 0.25, 0.2593]], "relaxed_in": "r²SCAN", "starting_structure": "a calculated one from the Materials Project"}, "ground_state": {"method": "r²SCAN", "program": "dft", "energy_above_hull_meV_per_atom": 2, "magnetic_order": "none"}, "notes_on_the_results": {"notes": ["The conductivity isn't settled, since at 600 K the calculated widths of its phonons are on average 23.1% of their frequencies, counting none as over 100%, and we trust this perturbation theory only up to 8%. Without four-phonon scattering, whose calculated rates are unsure once they are so high, the mean width would be 8.8%. The fitted force constants give no imaginary phonon.", "The solution itself came to 1.82 W/(m K), as a mean over directions. That and the figures below may be far off, and count as no values. In our tests, crystals that were too anharmonic mostly came out at 0.4 to 0.9 times their measured conductivities, but CuI at 4 times. The force constants were fitted to the forces in 72 randomly displaced supercells, with Born charges found by perturbation theory with r²SCAN.", "By direction, the solution came to 2.09 W/(m K) in the plane of a and b, and 1.27 along c.", "The heat capacity is 2.94 MJ/(m³ K). In displacements as large as classical thermal motion's, the cubic forces are 20% of the harmonic ones. The strongest bonds set that figure, which says little of a loosely held atom. Over all the modes, most of which carry little heat, the phonons' widths are on average 23.1% of their frequencies, and would be 8.8% without four-phonon scattering. Four-phonon collisions make 26% of the scattering of those that carry the heat.", "Half of the heat is carried by phonons below 251 cm⁻¹, and nine tenths below 458, in a spectrum that reaches 921 and whose widest gap runs from 783 to 832. Half is carried by free paths of over 1.2 nm, in modes that hold 3.1% of the heat capacity. Half is carried by phonons that are faster than 3.3 km/s, and half by those that live longer than 0.28 ps. These medians follow whichever modes still carry the heat, so more scattering can raise them.", "By frequency, in steps of 100 cm⁻¹ from zero, the shares of the heat are 39, 7, 10, 25, 9, 2 and 3%, with 5% above 700. By branch, counted from the lowest at each wavevector, the first 6 carry 13, 12, 14, 1, 0 and 1%, and the other 36 together 61%.", "These are the 8 modes with the largest shares of the heat on this mesh of 507 wavevectors, each with its number of equivalent wavevectors, its frequency, speed and lifetime, and their joint share: branch 3 at q = (1/13, 0, 0), ×4, 44 cm⁻¹, 6.1 km/s, 7.0 ps, 7.0%; branch 1 at q = (1/13, 0, 0), ×4, 24 cm⁻¹, 3.5 km/s, 10 ps, 3.4%; branch 1 at q = (1/13, 0, 1/3), ×8, 29 cm⁻¹, 2.7 km/s, 7.1 ps, 3.0%; branch 2 at q = (1/13, 0, 1/3), ×8, 36 cm⁻¹, 3.0 km/s, 3.5 ps, 1.8%; branch 2 at q = (1/13, 1/13, 0), ×4, 35 cm⁻¹, 3.4 km/s, 6.7 ps, 1.8%; branch 3 at q = (0, 0, 1/3), ×2, 44 cm⁻¹, 4.4 km/s, 4.8 ps, 1.8%; branch 2 at q = (1/13, 0, 0), ×4, 26 cm⁻¹, 3.6 km/s, 4.5 ps, 1.6%; branch 2 at q = (1/13, 1/13, 1/3), ×8, 44 cm⁻¹, 3.1 km/s, 3.4 ps, 1.6%. The modes nearest Γ also stand for the longer waves that the mesh misses, so their shares, and those of the lowest frequencies, depend on the mesh. The four-phonon rates are sampled at random, so the lifetime and share of a mode that is scattered mostly that way can be far off.", "It would be 34% higher without four-phonon scattering, the same with one isotope of each element, and the same by relaxation times, which treat every collision as resisting the flow. Tunnelling between modes gives 41% of it, or 0.75 W/(m K), which is left out of the shares of the heat above. Our own correction for the longest sound waves, which phono3py's mesh samples poorly, gives 6% of the conductivity. In grains of 100 nm, whose walls scatter every phonon, it is 1.74 W/(m K), or 96% as much. That includes 0.75 W/(m K) of tunnelling, which was calculated again with the walls' scattering added to the modes' widths. Of the heat in those grains, tunnelling aside, half is carried below 286 cm⁻¹ and nine tenths below 517, and the lowest three branches carry 33%. With tunnelling, the conductivity within such a grain is 2.00 W/(m K) along a, 2.00 along b and 1.22 along c. Tunnelling isn't calculated again for the mean values without four-phonon scattering and with one isotope of each element, but is held at 0.75 W/(m K).", "By the fitted force constants, the lowest optical mode at Γ is 68 cm⁻¹, moving the atoms mostly perpendicular to c, with 69% of its kinetic energy on La, 15% on O (12% on O3) and 14% on Ti; and the lowest mode of the waves that double the cell, at Z, is 32 cm⁻¹, moving the atoms mostly perpendicular to c, with 63% of its kinetic energy on La, 22% on O (12% on O3) and 14% on Ti. Under 40 cm⁻¹ the fit can be off by tens of cm⁻¹, and can hide a weak instability. A mode can be low because its atoms are heavy, so these shares needn't show which atom is held most loosely.", "At 600 K its phonons are strongly damped. Heat then also shifts their frequencies, which is left out, and can change the value by a third or more. The widths and the four-phonon share may be too high, and the conductivity too low, since the crystal has stiff bonds, with phonons up to 921 cm⁻¹, and where such bonds swing, as in a molecular ion, this method can overstate four-phonon scattering.", "A separate calculation of its harmonic spectrum, by frozen waves, found no imaginary mode at its own wavevectors."]}, "run_times": {"this_property": ["Drawing of randomly displaced supercells: 1 s on 4 vCPUs (Intel Xeon).", "r²SCAN single point, 42 runs: from 9 s (70 atoms, 4 k-points) to 17 s (70 atoms, 2×2×2 k-mesh) on 16 vCPUs (AMD EPYC), summing to 8.4 min.", "r²SCAN single point, 34 runs: from 16 s (42 atoms, 6 k-points) to 37 s (56 atoms, 6 k-points) on 4 vCPUs, summing to 14 min.", "r²SCAN DFPT permittivity and Born charges with their ground state (14 atoms, 50 k-points, further k-points of its own for the field's response): 11 s on 16 vCPUs (AMD EPYC).", "phono3py and FourPhonon, phonon Boltzmann transport with three-phonon scattering and randomly sampled four-phonon processes, after a fit of force constants to given forces (14 atoms, 507 three-phonon q-points): 3.3 min on 16 vCPUs (AMD EPYC).", "Together these used 4.1 vCPU-hours."]}}